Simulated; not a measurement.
{"formula": "Mg3Ga5", "space_group": "Cmcm", "property": "electric field gradients and quadrupole couplings", "method": {"name": "r²SCAN", "program": "dft", "known_error": "In our tests on 74 crystals, 83 quadrupole couplings of various elements lay typically 10% from the measured ones, and within 25% four times in five, though small ones can be far off."}, "caution": "Some of these results are doubtful; see the notes after them.", "values": {"sites": null}, "structure": {"cell": {"a": 4.145, "b": 9.392, "c": 15.629}, "sites": [["Mg", "4c", 0, 0.138, 0.25], ["Mg", "8f", 0, 0.4159, 0.1296], ["Ga", "4c", 0, 0.8497, 0.25], ["Ga", "8f", 0, 0.1314, 0.0251], ["Ga", "8f", 0, 0.2956, 0.6134]], "relaxed_in": "r²SCAN", "starting_structure": "a guess, made by putting other elements into another crystal's structure, and relaxing or resizing it with learned potentials"}, "ground_state": {"method": "r²SCAN", "program": "dft", "energy_above_hull_meV_per_atom": 21, "magnetic_order": "none"}, "notes_on_the_results": {"notes": ["The gradients are for atoms at rest. Vzz is the tensor's principal value of largest size, in 10²¹ V/m², and η its asymmetry. C_Q is the size of eQVzz/h, for ⁶⁹Ga, which has spin 3/2 and Q = +171 mb (Stone, IAEA, INDC(NDS)-0833, 2021). A site's number counts its element's sites in the structure's order. None is given as a value, since a gradient at Ga didn't settle.", "At Ga1, Vzz = −0.83 along b (towards a neighbouring Mg) and η = 0.07, so ⁶⁹Ga has C_Q = 3.42 MHz and its NQR line at 1.71 MHz. A coarser mesh of k-points changes it by 25%.", "At Ga2, Vzz = −3.67 at 53° to its shortest bond (to Ga) and η = 0.05, so ⁶⁹Ga has C_Q = 15.2 MHz and its NQR line at 7.59 MHz.", "The gradient at Ga3 didn't settle, since its Vzz of about +0.46 changes by 0.16 on a coarser mesh of k-points.", "By Löwdin's projections, Ga1's p orbital along the axis of Vzz holds 1.13 electrons, and the two across it 1.05 each on average; Ga2's p orbital along the axis of Vzz holds 0.84 electrons, and the two across it 0.71 each on average. These counts move charge from anions to cations, so they compare only between sites with like neighbours, and to about 0.03 electron. In our tests an imbalance of under 0.2 electron followed the gradient poorly.", "Vzz at other sites: Mg1 −1.54, Mg2 −0.90.", "At another element's site that isn't called unsure, a coarser mesh of k-points may change the gradient by up to a quarter, or by 0.04 × 10²¹ V/m² where it is small."]}, "run_times": {"this_property": ["r²SCAN single point with electric field gradients, 2 runs (16 atoms): 16 s (320 k-points) and 26 s (588 k-points) on 16 vCPUs (AMD EPYC).", "r²SCAN single point (16 atoms, 320 k-points): 28 s on 16 vCPUs (AMD EPYC).", "Together these used 19 vCPU-minutes."]}}